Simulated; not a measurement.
{"formula": "PdH", "space_group": "Fm-3m", "property": "the elastic constants, and the bulk, shear and Young's moduli, in HSE06+D3", "method": {"name": "small strains in HSE06, starting from the crystal as relaxed in HSE06+D3", "program": "dft", "run_in": "HSE06+D3", "as_run": ["The DFT code strained the relaxed crystal in HSE06+D3. Its stresses are corrected for a coarse k-mesh by runs of r²SCAN+rVV10. r²SCAN has next to no gap there, so that correction is rough."], "in_general": "The crystal is relaxed in HSE06, with D3 dispersion if its ground state is in HSE06+D3 or has layers, chains or molecules, and strained slightly along each independent direction, in its magnetic order. Each cell's atoms are relaxed on a coarse k-mesh, and r²SCAN's change of stress on a fine one corrects for that, except in magnetic, correlated or nearly gapless insulators. The moduli are Hill's means at 0 K. The DFT code relaxes the crystal and each strained cell's atoms, and gives the stresses. Our own scripts combine them and fit the constants.", "caveats": ["Those differ slightly, which adds to the error of any difference between the runs, and can by itself fail a check."]}, "caution": "Some of these results are doubtful; see the notes after them.", "values": {"bulk_modulus_in_HSE06+D3_in_GPa": 215, "shear_modulus_in_HSE06+D3_in_GPa": 57, "Young's_modulus_in_HSE06+D3_in_GPa": 157}, "structure": {"cell": {"a": 4.029}, "sites": [["Pd", "4a", 0, 0, 0], ["H", "4b", 0.5, 0.5, 0.5]], "relaxed_in": "HSE06+D3", "starting_structure": "a measured one from the Crystallography Open Database"}, "notes_on_the_results": {"notes": ["The DFT code strained the relaxed crystal in HSE06+D3. Its stresses are corrected for a coarse k-mesh by runs of r²SCAN+rVV10. r²SCAN has next to no gap there, so that correction is rough.", "Elastic constants in GPa (atoms relaxed under strains of about 2%): C₁₁ = 260, C₁₂ = 193, C₄₄ = 80.9.", "A polycrystal, by Hill's mean: bulk modulus 215 GPa, shear modulus 56.9 GPa, Young's modulus 157 GPa, Poisson's ratio 0.38.", "With 4,096 k-points on the coarse mesh in place of 2,744, the bulk and shear moduli are 215 and 57.1 GPa, and single strains' stiffnesses move by up to 2%.", "Held at the hybrid's lattice and not its own, and with its atoms relaxed, r²SCAN+rVV10 gives a bulk modulus of 241 GPa and a shear modulus of 54.0 GPa."], "on_the_method": {"caveats": ["With 4,096 k-points on the coarse mesh in place of 2,744, the bulk and shear moduli are 215 and 57.1 GPa, and single strains' stiffnesses move by up to 2%."]}}, "run_times": {"this_calculation": ["r²SCAN+rVV10 relaxation in a fixed cell for the elastic constants (2 atoms, 29×29×29 k-mesh, 1 step): 4 s on 4 vCPUs (AMD EPYC).", "r²SCAN+rVV10 relaxation in a fixed cell for the elastic constants, 2 runs (2 atoms, 29×29×29 k-mesh, 1 step): 5 to 8 s each on 16 vCPUs (AMD EPYC).", "HSE06+D3 relaxation in a fixed cell for the elastic constants, 2 runs (2 atoms, 14×14×14 k-mesh, 1 step): 31 to 92 s each on 16 vCPUs.", "r²SCAN+rVV10 single point for the elastic constants, 4 runs (2 atoms): from 3 s (14×14×14 k-mesh) to 4 s (16×16×16 k-mesh) on 4 vCPUs (AMD EPYC), summing to 14 s.", "r²SCAN+rVV10 single point for the elastic constants, 2 runs (2 atoms, 29×29×29 k-mesh): 10 s each on 4 vCPUs (AMD EPYC).", "HSE06+D3 single point for the elastic constants, 2 runs (2 atoms, 16×16×16 k-mesh): 64 to 82 s each on 16 vCPUs (AMD EPYC).", "Together these used 78 vCPU-minutes."]}}